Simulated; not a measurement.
{"formula": "Mn2HfS4", "space_group": "P4_122", "property": "Bader charges", "method": {"name": "r²SCAN, with Bader's analysis of the density", "program": "our DFT code", "known_error": "In our tests on over 100 crystals, our DFT code's and VASP's mean charges of an element differed by 0.01 e in the median, and by about 0.3 e at most, in perchlorates, where our DFT code's match a calculation with all the electrons."}, "notes": ["A Bader charge is not an oxidation state: in a salt it's usually smaller, and in an alloy it also counts how the atoms share the space.", "Our own script averages the atoms' charges, and gives any maximum of the density on a bond between two like atoms of a non-metal or metalloid to those atoms.", "The values leave out spin–orbit coupling.", "The remaining notes are on the crystal's structure and ground state.", "r²SCAN can choose the wrong magnetic order, or give one to a crystal that really has none."], "caution": "The crystal's structure or ground state is in some doubt; see the notes after the results.", "values": {"mean_charges_e": {"Mn": 1.27, "Hf": 2.28, "S": -1.21}, "mean_basin_volumes_Å3": {"Mn": 12.8, "Hf": 12.2, "S": 26.9}}, "structure": {"cell": {"a": 7.448, "c": 10.478}, "sites": [["Mn", "4a", 0, 0.2459, 0], ["Mn", "4c", 0.2496, 0.2496, 0.375], ["Hf", "4b", 0.5, 0.2361, 0], ["S", "8d", 0.0125, 0.2509, 0.7547], ["S", "8d", 0.2551, 0.4858, 0.9926]], "relaxed_in": "r²SCAN", "starting_structure": "a calculated one from the Alexandria database"}, "ground_state": {"method": "r²SCAN", "program": "our DFT code", "energy_above_hull_meV_per_atom": 20, "magnetic_order": "ferrimagnetic"}, "notes_on_the_results": {"notes": ["The remaining notes are on the crystal's structure and ground state.", "Without a U, the gap in r²SCAN of a compound with moments on an open d shell can be several times too narrow."]}, "run_times": {"this_property": ["Our DFT code, r²SCAN single point with Bader charges (28 atoms, 64 k-points, spin-polarised): 77 s on 16 vCPUs (Intel Xeon)."]}}